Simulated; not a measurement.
{"property": "hyperfine couplings of a paramagnetic defect, as ESR and ENDOR would see them", "host": "4H-SiC", "formula": "SiC", "defect": "P on a site of C next to a vacancy of C", "symbol": "P_C–v_C", "charge": 2, "spin_S": "1/2", "lies_on": "the quasi-cubic site of C and the quasi-cubic site of C", "method": "Every coupling is calculated by DFT, and not measured, in the plane-wave PAW program VASP 6.6.1 (a patched build), with the tensors as in Szász, Hornos, Marsman and Gali (Phys. Rev. B 88, 075202). Each is under its method's name: the screened hybrid HSE06; DD-PBE0, an unscreened hybrid with a share of 1/ε∞ = 0.151 of exact exchange (with ε∞ from r²SCAN in our DFT code); the meta-GGA r²SCAN; or the GGA PBEsol. With less exact exchange a trapped carrier tends to spread further. The cell has 160 sites, on r²SCAN's lattice from our DFT code, with the Γ point alone, a cutoff of 400 eV and the PAW files C, P_GW and Si_GW. The starting structure and the spin came from an earlier search over sites, shapes and spins, in r²SCAN and HSE06 in our DFT code. HSE06 relaxed it at that spin, aiming at forces under 0.05 eV/Å. Each method was then made self-consistent at that one structure and spin, from HSE06's orbitals. To show the one k-point's error, which is probably smaller in the hybrids, PBEsol was also run on a 2×2×2 Monkhorst–Pack mesh. The contact term includes VASP's perturbative term for the core's polarisation at C, which VASP finds with a GGA's potential in every method. It leaves out the frozen core's polarisation at P and Si. The calculation is scalar-relativistic, with no spin–orbit coupling, and so has no g shift and no orbital term. It has no vibrations either. Nuclear spins, moments and abundances are from EasySpin's table, after Stone (IAEA INDC(NDS)-0658 and 0650).", "lab_check": "For nuclei other than transition-metal guests' own, the method passed its check against 73 measured couplings of 45 centres: HSE06's median error in a coupling's size was 7%, with 65 within 30%. DD-PBE0's was 7%, r²SCAN's 10% and PBEsol's 19%. HSE06's median error in 16 measured quadrupole couplings' sizes was 8%, and 58 of 71 centres had the point group of their source's model. Signs weren't checked, and many of the measured values were read from abstracts or from others' tables. Another 8 measured centres have no finished calculation.", "known_error": "In tests in HSE06 on a few centres, the largest coupling of the atom with the most spin changed by up to 7% in a cell twice as large (5 centres, in SiC, AlN, Si₃N₄ and HfO₂), by up to 3% with a higher cutoff and finer grids (9 centres), and by under 1% when relaxed further (10). In the first two of those tests, weaker couplings changed by up to 11% and 6%. All of those were at the Γ point. For five more centres in smaller cells of InGaZnO₄, In₂O₃ and ZnO, three of them at a mean-value point, the higher cutoff and finer grids changed none by over 4%. In narrower gaps the spin reaches further, and the errors are larger: for Se⁺ in Si, in PBEsol, 512 sites on a mesh changed the nearest Si's coupling by about 20%, and a weaker one by over a factor of two. Each PAW file was tested on a few small radicals or free ions, against all-electron X2C in PySCF in the same functional, with the coupling's operator by our own code. Each isotope below has VASP's error in a for the worst test with s-like spin, and for the worst with pure p or d spin, whose a comes from polarisation alone, where there was such a test. Those errors are percentages of the all-electron HSE06 value, and a positive one lies on the side away from zero. With p or d spin, much of r²SCAN's and PBEsol's difference from HSE06 in a is this error in the core's treatment, so b and the atoms' spins compare the functionals more fairly. The field gradients weren't tested in that way. Quadrupole couplings of B, Zn, Ga, Ge and In may be somewhat off. Searching 61 defects again, with three times the random moves, found a lower state at 7 of their 183 stable charges (4%).", "definitions": "Couplings are for H = S·A·I, with the state's whole spin S, and include the sign of the isotope's magnetic moment. The isotropic part a is the contact term. The axial part b is half of the dipolar principal value of largest size, so an axial tensor has a + 2b along its axis and a − b across it. At g = 2, 28.0 MHz splits a line by 1 mT. Vzz is the electric field gradient's principal value of largest size, and η is |Vxx − Vyy|/|Vzz|. In the methods other than HSE06, b and Vzz are from the principal values whose axes lie nearest to HSE06's. An atom's spin is the net spin, in electrons, of all the space that is nearer to it than to any other atom, so a vacancy's is shared among its neighbours. The parts by angular momentum are those within its PAW sphere, which misses much of a diffuse orbital and can take in some of a neighbour's. Places are in Å from the defect's middle. They and the axes are in the Cartesian frame of the primitive cell below. A small v is a vacancy.", "structure_in_HSE06": {"in_words": "One P lies on a 4-fold site of C, with 4 Si at 2.16 to 2.21 Å. A 4-fold site of C is empty, 2.92 Å from the P.", "atoms_as_element_x_y_z_spin": ["P -0.72 1.27 0.00 0.01", "Si 1.07 0.24 0.76 0.13", "Si 2.32 -2.07 0.71 0.08", "Si -0.93 -2.22 0.62 0.18", "Si 0.66 -1.31 -2.04 0.20", "Si -2.56 0.39 0.71 0.00", "Si -0.82 1.40 -2.16 0.00", "Si -0.80 3.36 0.71 0.00"]}, "spin_on_all_atoms_by_element": {"HSE06": {"C": 0.31, "P": 0.01, "Si": 0.69}, "DD-PBE0": {"C": 0.32, "P": 0.01, "Si": 0.68}, "r²SCAN": {"C": 0.31, "P": 0.01, "Si": 0.69}, "PBEsol": {"C": 0.33, "P": 0.01, "Si": 0.66}, "PBEsol on the mesh": {"C": 0.33, "P": 0.01, "Si": 0.66}}, "isotopes": {"³¹P": {"I": "1/2", "γ/2π_MHz/T": 17.251, "natural_abundance_percent": 100.0, "tests_on_radicals": {"with s-like spin": {"all_electron_a_in_HSE06_MHz": 1159, "VASP's_error_percent": {"HSE06": 2, "r²SCAN": -4, "PBEsol": 3}}, "with pure p spin": {"all_electron_a_in_HSE06_MHz": 131, "VASP's_error_percent": {"HSE06": 14, "r²SCAN": -21, "PBEsol": 31}}, "VASP's_error_in_b_in_HSE06_percent": -1}}, "²⁹Si": {"I": "1/2", "γ/2π_MHz/T": -8.465, "natural_abundance_percent": 4.6832, "tests_on_radicals": {"with s-like spin": {"all_electron_a_in_HSE06_MHz": -416, "VASP's_error_percent": {"HSE06": 1, "r²SCAN": -5, "PBEsol": 2}}, "with pure p spin": {"all_electron_a_in_HSE06_MHz": -145, "VASP's_error_percent": {"HSE06": 3, "r²SCAN": -15, "PBEsol": 8}}, "VASP's_error_in_b_in_HSE06_percent": -1}}, "¹³C": {"I": "1/2", "γ/2π_MHz/T": 10.708, "natural_abundance_percent": 1.07, "tests_on_radicals": {"with s-like spin": {"all_electron_a_in_HSE06_MHz": 288, "VASP's_error_percent": {"HSE06": 1, "r²SCAN": 9, "PBEsol": 5}}, "with pure p spin": {"all_electron_a_in_HSE06_MHz": 83.2, "VASP's_error_percent": {"HSE06": 5, "r²SCAN": 40, "PBEsol": 19}}, "VASP's_error_in_b_in_HSE06_percent": 3}}}, "about_the_shells": "No symmetry was imposed on the runs. The approximate point group has those of the crystal's operations that keep the nearby atoms within 0.07 Å (0.2 Å in a flexible network, if its bonds match), and the main spins and their couplings within 15%, in HSE06 or on a mesh if one was run. Spins and tensors are averaged over it, since the supercell and its k-point often have less symmetry than the defect. Where they split like nuclei by more than that, the group found is too low. A shell is the nuclei of one element that lie about as far from the defect's middle and whose principal values match within about 5% of the largest, by symmetry or by chance. Its values are their mean, and its place, neighbours and axis are those of one of them. Only the defect's own atoms, those with the most spin and the most strongly coupled are given, and none that lies nearly as close to the defect's image in the next cell. The values are for one frozen structure, whose spin can be gathered on fewer atoms than ESR finds. A real centre that hops or tunnels between like distortions shows their average, and one on another of the host's sites may differ.", "approximate_point_group": "C1", "shells": [{"nucleus": "³¹P", "count": 1, "role": "the defect's own", "place_Å": "-0.72 1.27 0.00", "from_the_nearest_atom_with_the_most_spin_Å": 3.56, "neighbours": "4 Si at 2.16 to 2.21 Å", "spin_on_each_atom": {"HSE06": 0.005, "DD-PBE0": 0.006, "r²SCAN": 0.005, "PBEsol": 0.008, "PBEsol on the mesh": 0.01}, "spin_in_its_sphere_in_HSE06": {"p": 0.005, "d": -0.001}, "isotropic_a_MHz": {"HSE06": -2.07, "DD-PBE0": -0.33, "r²SCAN": -3.31, "PBEsol": 4.7, "PBEsol on the mesh": 2.86}, "axial_b_MHz": {"HSE06": 4.06, "DD-PBE0": 4.33, "r²SCAN": 3.9, "PBEsol": 5.17, "PBEsol on the mesh": 5.99}, "principal_values_in_HSE06_MHz": [-6.66, 6.05, -5.61], "axis_of_b_in_HSE06": "0.89 0.07 0.46"}, {"nucleus": "²⁹Si", "count": 1, "place_Å": "1.07 0.24 0.76", "from_the_nearest_atom_with_the_most_spin_Å": 3.23, "neighbours": "2 C at 1.87 Å, 1 P at 2.21 Å and 1 Si at 2.63 Å", "spin_on_each_atom": {"HSE06": 0.127, "DD-PBE0": 0.127, "r²SCAN": 0.128, "PBEsol": 0.127, "PBEsol on the mesh": 0.124}, "spin_in_its_sphere_in_HSE06": {"s": 0.018, "p": 0.036, "d": 0.013}, "isotropic_a_MHz": {"HSE06": -158, "DD-PBE0": -158, "r²SCAN": -173, "PBEsol": -161, "PBEsol on the mesh": -155}, "axial_b_MHz": {"HSE06": -15.1, "DD-PBE0": -14.6, "r²SCAN": -15.8, "PBEsol": -13.2, "PBEsol on the mesh": -12.9}, "principal_values_in_HSE06_MHz": [-188, -143, -143], "axis_of_b_in_HSE06": "-0.38 0.92 0.08"}, {"nucleus": "²⁹Si", "count": 1, "role": "the one with the most spin in HSE06", "place_Å": "0.66 -1.31 -2.04", "neighbours": "3 C at 1.83 to 1.87 Å", "spin_on_each_atom": {"HSE06": 0.201, "DD-PBE0": 0.196, "r²SCAN": 0.207, "PBEsol": 0.179, "PBEsol on the mesh": 0.175}, "spin_in_its_sphere_in_HSE06": {"s": 0.012, "p": 0.064, "d": 0.006}, "isotropic_a_MHz": {"HSE06": -101, "DD-PBE0": -99.4, "r²SCAN": -131, "PBEsol": -98.0, "PBEsol on the mesh": -98.8}, "axial_b_MHz": {"HSE06": -22.3, "DD-PBE0": -22.0, "r²SCAN": -23.2, "PBEsol": -20.4, "PBEsol on the mesh": -19.7}, "principal_values_in_HSE06_MHz": [-146, -79.6, -77.7], "axis_of_b_in_HSE06": "-0.07 0.00 1.00"}, {"nucleus": "²⁹Si", "count": 1, "place_Å": "-0.93 -2.22 0.62", "from_the_nearest_atom_with_the_most_spin_Å": 3.23, "neighbours": "3 C at 1.84 to 1.88 Å", "spin_on_each_atom": {"HSE06": 0.185, "DD-PBE0": 0.177, "r²SCAN": 0.179, "PBEsol": 0.156, "PBEsol on the mesh": 0.165}, "spin_in_its_sphere_in_HSE06": {"s": 0.011, "p": 0.059, "d": 0.005}, "isotropic_a_MHz": {"HSE06": -92.0, "DD-PBE0": -87.5, "r²SCAN": -111, "PBEsol": -80.8, "PBEsol on the mesh": -95.7}, "axial_b_MHz": {"HSE06": -20.4, "DD-PBE0": -19.7, "r²SCAN": -19.9, "PBEsol": -17.5, "PBEsol on the mesh": -18.4}, "principal_values_in_HSE06_MHz": [-133, -72.6, -70.6], "axis_of_b_in_HSE06": "0.77 0.49 -0.41"}, {"nucleus": "²⁹Si", "count": 1, "place_Å": "2.32 -2.07 0.71", "from_the_nearest_atom_with_the_most_spin_Å": 3.31, "neighbours": "3 C at 1.87 to 1.91 Å and 1 Si at 2.63 Å", "spin_on_each_atom": {"HSE06": 0.077, "DD-PBE0": 0.078, "r²SCAN": 0.074, "PBEsol": 0.079, "PBEsol on the mesh": 0.079}, "spin_in_its_sphere_in_HSE06": {"s": 0.003, "p": 0.02, "d": 0.012}, "isotropic_a_MHz": {"HSE06": -26.0, "DD-PBE0": -27.5, "r²SCAN": -31.2, "PBEsol": -33.5, "PBEsol on the mesh": -38.3}, "axial_b_MHz": {"HSE06": -8.63, "DD-PBE0": -8.44, "r²SCAN": -8.69, "PBEsol": -7.78, "PBEsol on the mesh": -8.04}, "principal_values_in_HSE06_MHz": [-43.2, -17.8, -16.9], "axis_of_b_in_HSE06": "-0.65 0.75 -0.13"}, {"nucleus": "¹³C", "count": 2, "place_Å": "0.76 0.48 2.59", "from_the_nearest_atom_with_the_most_spin_Å": 4.96, "neighbours": "4 Si at 1.87 to 1.90 Å", "spin_on_each_atom": {"HSE06": 0.033, "DD-PBE0": 0.033, "r²SCAN": 0.033, "PBEsol": 0.033, "PBEsol on the mesh": 0.033}, "spin_in_its_sphere_in_HSE06": {"s": 0.004, "p": 0.017}, "isotropic_a_MHz": {"HSE06": 23.4, "DD-PBE0": 22.9, "r²SCAN": 26.1, "PBEsol": 22.3, "PBEsol on the mesh": 21.0}, "core's_part_of_a_in_HSE06_MHz": -3.05, "axial_b_MHz": {"HSE06": 3.35, "DD-PBE0": 3.35, "r²SCAN": 3.45, "PBEsol": 3.26, "PBEsol on the mesh": 3.33}, "principal_values_in_HSE06_MHz": [30.1, 20.1, 19.9], "axis_of_b_in_HSE06": "0.00 0.41 0.91"}, {"nucleus": "¹³C", "count": 2, "place_Å": "2.27 -2.16 2.58", "from_the_nearest_atom_with_the_most_spin_Å": 4.96, "neighbours": "4 Si at 1.87 to 1.89 Å", "spin_on_each_atom": {"HSE06": 0.03, "DD-PBE0": 0.03, "r²SCAN": 0.031, "PBEsol": 0.03, "PBEsol on the mesh": 0.03}, "spin_in_its_sphere_in_HSE06": {"s": 0.003, "p": 0.015}, "isotropic_a_MHz": {"HSE06": 19.2, "DD-PBE0": 18.6, "r²SCAN": 21.9, "PBEsol": 17.7, "PBEsol on the mesh": 16.6}, "core's_part_of_a_in_HSE06_MHz": -2.75, "axial_b_MHz": {"HSE06": 3.04, "DD-PBE0": 3.04, "r²SCAN": 3.2, "PBEsol": 2.96, "PBEsol on the mesh": 3.01}, "principal_values_in_HSE06_MHz": [25.3, 16.3, 16.0], "axis_of_b_in_HSE06": "0.40 -0.32 0.86"}, {"nucleus": "¹³C", "count": 2, "place_Å": "-2.41 -1.31 -0.02", "from_the_nearest_atom_with_the_most_spin_Å": 3.68, "neighbours": "4 Si at 1.85 to 1.90 Å", "spin_on_each_atom": {"HSE06": 0.03, "DD-PBE0": 0.029, "r²SCAN": 0.029, "PBEsol": 0.029, "PBEsol on the mesh": 0.029}, "spin_in_its_sphere_in_HSE06": {"s": 0.002, "p": 0.013}, "isotropic_a_MHz": {"HSE06": 14.2, "DD-PBE0": 13.4, "r²SCAN": 17.1, "PBEsol": 11.4, "PBEsol on the mesh": 11.3}, "core's_part_of_a_in_HSE06_MHz": -2.6, "axial_b_MHz": {"HSE06": 2.96, "DD-PBE0": 2.94, "r²SCAN": 2.97, "PBEsol": 2.79, "PBEsol on the mesh": 2.81}, "principal_values_in_HSE06_MHz": [20.1, 11.3, 11.2], "axis_of_b_in_HSE06": "0.99 0.04 0.10"}], "agreement_between_methods": {"about": "Each is against HSE06. The overlap is 1 − Σ|s − s′|/Σ(|s| + |s′|) over all atoms, and is 1 where their spins are the same. The counts and the mean are over the shells above that have a principal value of 5 MHz or more in HSE06, and the mean is of the changes' sizes, in the principal value whose axis lies nearest to that of HSE06's largest.", "DD-PBE0": {"overlap_of_the_atoms'_spins": 0.99, "shells_with_the_same_sign_of_a": "8 of 8", "same_strongest_shell": true, "mean_change_in_the_largest_principal_value_percent": 5}, "r²SCAN": {"overlap_of_the_atoms'_spins": 0.98, "shells_with_the_same_sign_of_a": "8 of 8", "same_strongest_shell": true, "mean_change_in_the_largest_principal_value_percent": 14}, "PBEsol": {"overlap_of_the_atoms'_spins": 0.94, "shells_with_the_same_sign_of_a": "7 of 8", "same_strongest_shell": true, "mean_change_in_the_largest_principal_value_percent": 18}}, "host_crystal": {"space_group": "P6_3mc", "primitive_cell_Å": ["3.0779 0.0000 0.0000", "-1.5390 2.6655 0.0000", "0.0000 0.0000 10.0772"], "supercell_matrix": [[0, 4, 0], [2, -1, -1], [-5, -2, 0]], "nearest_image_Å": 12.3}, "run_times": ["a rough start in PBEsol or PBEsol+U, an HSE06 relaxation, and the couplings in HSE06 and then in the three other methods, and in PBEsol on a mesh, in VASP (159 atoms): 3,590 s on 16 vCPUs (AMD EPYC)."]}